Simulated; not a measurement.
{"formula": "Sr3Al2N4", "space_group": "Pnna", "property": "electronic permittivity and Born charges", "method": {"name": "HSE06 perturbation theory, with the ions held, on the structure from r²SCAN", "program": "dft", "known_error": "In our tests of HSE06 on 19 crystals without moments, the electronic permittivity was typically 2% from the measured one, and at worst 35% too low."}, "notes": ["Those differ slightly, which adds to the error of any difference between the runs, and can by itself fail a check.", "The indices and the reflectance, at normal incidence, hold well below the gap and above the vibrations, and the polarisability is by Clausius and Mossotti's relation. A single permittivity is a mean over directions, and the single index and the reflectance follow from the mean electronic permittivity. The principal indices are listed lowest first, and the birefringence is their spread.", "Tensors have x along a and y in the plane of a and b, and a Born tensor is that of the atom at its site's listed position, with a row for each direction of the field. An element's sites are numbered in the structure's order.", "The structure's stability wasn't tested in HSE06.", "The remaining notes are on the crystal's structure and ground state.", "The gap in r²SCAN is typically 20 to 30% too narrow, by our tests."], "caution": "Some of these results are doubtful; see the notes after them.", "values": {"electronic_permittivity": 4.78, "refractive_index": 2.19, "principal_refractive_indices": [2.177, 2.182, 2.2], "birefringence": 0.023, "reflectance_below_the_gap": 0.139, "electronic_polarisability_Å3_per_formula_unit": 18.8, "electronic_permittivity_tensor": [[4.76, 0, 0], [0, 4.84, 0], [0, 0, 4.74]], "born_charges_e": [{"site": "Sr1", "mean": 2.43, "tensor": [[2.67, 0, 0], [-0.08, 2.09, 0], [0, 0, 2.54]]}, {"site": "Sr2", "mean": 2.39, "tensor": [[2.39, -0.13, 0.19], [-0.2, 2.38, 0.11], [0.17, 0.14, 2.42]]}, {"site": "Al1", "mean": 2.03, "tensor": [[1.83, -0.08, 0], [-0.16, 2.7, 0], [0, 0, 1.57]]}, {"site": "Al2", "mean": 2.09, "tensor": [[1.72, 0, 0], [0, 2.83, 0.08], [0, 0.14, 1.7]]}, {"site": "N1", "mean": -2.83, "tensor": [[-2.87, -0.16, -0.45], [0, -3.0, 0.04], [-0.44, 0.07, -2.64]]}, {"site": "N2", "mean": -2.83, "tensor": [[-2.64, 0.13, -0.39], [0.07, -3.19, 0.02], [-0.36, -0.04, -2.68]]}]}, "structure": {"cell": {"a": 5.908, "b": 9.981, "c": 9.565}, "sites": [["Sr", "4c", 0.25, 0, 0.0949], ["Sr", "8e", 0.1167, 0.1551, 0.4151], ["Al", "4c", 0.25, 0, 0.77], ["Al", "4d", 0.6697, 0.25, 0.25], ["N", "8e", 0.0205, 0.0973, 0.6703], ["N", "8e", 0.132, 0.646, 0.6283]], "relaxed_in": "r²SCAN", "starting_structure": "a calculated one from the Materials Project"}, "ground_state": {"method": "r²SCAN", "program": "dft", "energy_above_hull_meV_per_atom": 0, "magnetic_order": "none"}, "notes_on_the_results": {"notes": ["The field's k-mesh was a little too coarse. So HSE06's response is corrected by two thirds of the change that r²SCAN shows from that mesh to a converged one, since HSE06's electronic permittivity changed by about that share in our tests. Uncorrected, the mean electronic permittivity is 4.76.", "The remaining notes are on the crystal's structure and ground state.", "Learned potentials relaxed some other structures of this formula and put them higher, and DFT didn't calculate them, so one may still be lower."]}, "run_times": {"this_property": ["HSE06 single point (36 atoms, 12 k-points): 35 s on 16 vCPUs (AMD EPYC).", "HSE06 DFPT permittivity and Born charges with their ground state (36 atoms, 12 k-points): 18 min on 32 vCPUs (AMD EPYC).", "r²SCAN DFPT permittivity and Born charges with their ground state (36 atoms, 12 k-points): 2.4 min on 16 vCPUs (AMD EPYC).", "r²SCAN DFPT permittivity and Born charges with their ground state (36 atoms, 24 k-points, further k-points of its own for the field's response): 50 s on 16 vCPUs (AMD EPYC).", "Together these used 10 vCPU-hours."]}}